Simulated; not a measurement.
{"film": "amorphous In–Ga–Zn oxide (In:Ga:Zn = 2:1:2)", "defect": "one H in an oxygen vacancy", "method": "Plane-wave PAW DFT in VASP 6.6.1, with the potentials In_d, Ga_d_GW, Zn, O and H, at 450 eV, in a periodic amorphous cell of about 72 metal atoms, made self-consistent at the one k-point (¼, ¼, ¼). Each run begins with a rough one in PBEsol, which in a charged cell gives a BRMIX warning, as it starts from neutral atoms. Every run is a single point at a structure that r²SCAN relaxed in our DFT code, in a cell that a learned potential had quenched. A defect's structure is a minimum from a search about one site. It needn't be the lowest there, nor its charge the stable one. The cell has one defect for about 100 O, and a uniform background cancels any charge. Its O are matched to the perfect film's by the least movement, which also names any vacant site, and a distance from the defect is from the nearest of that site and its H. r²SCAN and LAK are meta-GGAs, and HSE06 is a screened hybrid. A shift is a core electron's binding energy, as XPS sees it, less its element's mean in the perfect cell. An initial-state shift has no hole, and is that of the depth of r²SCAN's 1s level, for the metals too. A shift with the hole comes from the cost in total energy of taking an electron from one atom's O 1s, In 3d, Ga 2p or Zn 2p shell and out of the cell, while the valence electrons relax, without spin, and the atoms and the other core electrons are held. That cost less the 1s level's depth is set against its mean over eight O, or two atoms of that metal, drawn at random from the perfect cell, and the difference is added to the initial-state shift. A defect's cell is aligned with the perfect one on the levels of the half of the atoms that lie furthest from the defect. The atoms described are any hydroxyl's O, the nearest metal to any H on metal and, where electrons are trapped, the nearby metal or pair of metals whose spheres gain most s electrons in r²SCAN. Beside an H, those must also match the metals that hold the electrons in our DFT code. If that leaves no O or no metal, the most changed one is added, which is that within 4 Å whose 1s level the defect moves most, up or down. In, Ga and Zn count as bonded to O within 2.65, 2.35 and 2.5 Å, and to H within 2.45, 2.2 and 2.25, and H to O within 1.3.", "film's_making": "The film is modelled by 7 cubic, periodic and stoichiometric cells of 161 atoms, with no surface and no hydrogen of their own. A learned potential cooled each from a melt, at 10 K/ps from 1,900 to 700 K, at no pressure. 1 more of this film's cells was dropped for beginning to crystallise. r²SCAN relaxed the cells to zero pressure, though a cube keeps a shear stress of about 1 GPa, and aged them: it put a vacancy (neutral, and +2) or a proton at each O, or a hydride beside each metal atom, relaxed, undid that and relaxed again, and kept any form that was over 0.04 eV lower with no O–O or metal–metal bond. A wider search can still find lower ones. A sputtered or ALD film isn't made so, and its structure may differ.", "known_errors": "An initial-state shift can have the wrong sign beside a defect: in our first 450 or so defects, r²SCAN's hole added 0.4 to 1.0 eV at a hydroxyl, and took 0.3 to 1.0 eV from a metal with trapped electrons, 0.2 ± 0.1 from a hydride's metal and 0.1 ± 0.2 from an O beside a vacancy. Beside a charged defect that was alone, with no free carriers, the shifts would be roughly 0.2 eV higher for each positive charge and lower for each negative one, which can be 100% of them, and that isn't added. The few drawn atoms leave the zero of the shifts with a hole unsure by about 0.04 eV, or 8% of a shift of 0.5 eV. In five defects' cells, a cutoff of 600 eV or four k-points moved r²SCAN's shifts by at most 0.01 eV, or 2% of their mean size. Between gases, such shifts were within about 5% of those of PySCF with all electrons, though each metal had only two or three gases. No larger cell was tried, and no second code has repeated a film.", "lab_check": "Against hydroxyls' measured O 1s shifts in eight crystalline hydroxides and oxyhydroxides, r²SCAN's were 14% (0.16 eV) off on average, mostly too small, which passes our bar of 25%. LAK's and HSE06's were 12% off. In amorphous InGaZnO₄, ZnGa₂O₄ and ZnAl₂O₄, seven separations of O 1s from a metal's line, less the same in that metal's own oxide, were 92% (0.23 eV) off in r²SCAN, which misses that bar, though the sources themselves scatter by 0.1 to 0.3 eV. The shifts of metal–metal bonds in GaSe and InSe had the right sign and were 33% too small, but are too few for a test. No shift at a vacancy or a hydride was checked.", "series": "XPS shifts: single H atoms in oxygen vacancies in amorphous In–Ga–Zn oxide (In:Ga:Zn = 2:1:2)", "cell": {"name": "cell 7, site 113", "atoms_with_no_defect": "In28 Ga14 Zn28 O91", "side_Å": 12.69, "film's_density_g/cm³": 6.03}, "charge": "−1", "hydrogen_is": "H on metal", "metals_about_the_vacant_site_in_the_perfect_film": "InGaZn", "atoms_within_4_Å_of_the_defect_or_described_below,_by_their_numbers_in_this_cell,_xyz_in_Å": "the vacant site: 0.19 0.88 -0.46; H 160: 0.00 0.00 0.00; Ga 41: 1.78 1.78 -0.39; In 21: -1.15 -1.47 -0.05; Zn 66: -0.19 2.24 -1.71; Zn 44: 0.69 -0.18 1.79; O 136: -1.52 -0.47 2.03; O 124: -2.08 1.87 -1.40; O 91: 0.46 -2.14 1.51; O 116: 2.41 0.82 1.20; O 115: 0.12 -2.27 -1.72; O 119: 2.88 1.09 -1.83; O 95: 0.12 1.50 -3.55; O 93: -2.96 -0.95 -1.09; Zn 67: 2.07 -2.04 -2.03; O 113: 2.66 3.27 0.43; Zn 65: 2.32 -2.55 1.10; Ga 36: -2.87 2.78 -0.07; O 123: -1.59 3.82 0.74; O 83: 3.20 -1.95 -0.49; In 12: 2.12 1.70 -3.66; Ga 39: -2.99 0.54 2.35; O 86: -0.64 4.19 -2.23; Zn 58: -1.22 -2.59 2.60; O 142: 0.69 0.39 3.79; In 15: -3.03 0.54 -2.62; Zn 62: 2.44 2.57 2.39", "about_this_form": ["In r²SCAN this form's highest filled level lies over the conduction edge or within 0.3 eV of it, so in a larger cell the band may take its electrons.", "Its H is bonded as at charge +1, and metals nearby trap the two further electrons. Except in Ga-rich films with no In, such forms nearly always lie over their site's form at +1 in HSE06, even with the Fermi level at the conduction edge."], "atoms": [{"line": "O 1s of atom 91", "is": "the most changed O within 4 Å", "neighbours_(and_how_many_O_each_metal_has)": "Zn at 1.95 Å (4 O), Zn at 2.00 Å (4 O), Zn at 2.05 Å (5 O), In at 2.34 Å (5 O)", "from_the_defect_Å": 2.66, "in_the_perfect_film": "Zn at 1.93 Å (4 O), Zn at 1.98 Å (4 O), Zn at 2.15 Å (5 O), In at 2.23 Å (5 O)", "moved_from_there_Å": 0.29, "initial-state_shift_in_r²SCAN_eV": -0.45, "of_which_the_change_from_the_perfect_film_eV": -0.55, "shift_with_the_hole_eV": {"r²SCAN": -0.66, "LAK": -0.7, "HSE06": -0.73}}, {"line": "In 3d of atom 21", "is": "the nearest metal to an H on metal", "neighbours": "O at 2.16, 2.25, 2.31, 2.33 and 2.34 Å; H at 1.87 Å; nearest metal Zn at 2.88 Å", "from_the_defect_Å": 1.87, "in_the_perfect_film": "O at 2.14, 2.19, 2.20, 2.23 and 2.25 Å; nearest metal Zn at 2.98 Å", "moved_from_there_Å": 0.51, "initial-state_shift_in_r²SCAN_eV": 0.2, "of_which_the_change_from_the_perfect_film_eV": -0.26, "shift_with_the_hole_eV": {"r²SCAN": -0.05, "LAK": -0.05, "HSE06": -0.07}}, {"line": "Ga 2p of atom 41", "is": "a metal with a share of the trapped electrons", "neighbours": "O at 1.92, 1.94 and 1.97 Å; nearest metal Zn at 2.41 Å", "from_the_defect_Å": 1.82, "in_the_perfect_film": "O at 1.83, 1.86, 1.87 and 1.88 Å; nearest metal Zn at 2.98 Å", "moved_from_there_Å": 0.47, "s_electrons_gained_in_r²SCAN": 0.14, "initial-state_shift_in_r²SCAN_eV": -0.25, "of_which_the_change_from_the_perfect_film_eV": -0.36, "shift_with_the_hole_eV": {"r²SCAN": -0.7, "LAK": -0.76, "HSE06": -0.75}}, {"line": "Zn 2p of atom 66", "is": "a metal with a share of the trapped electrons", "neighbours": "O at 1.95, 2.01 and 2.07 Å; nearest metal Ga at 2.41 Å", "from_the_defect_Å": 1.89, "in_the_perfect_film": "O at 1.92, 1.93, 1.98 and 2.05 Å; nearest metal Ga at 3.06 Å", "moved_from_there_Å": 0.39, "s_electrons_gained_in_r²SCAN": 0.08, "initial-state_shift_in_r²SCAN_eV": 0.25, "of_which_the_change_from_the_perfect_film_eV": 0.18, "shift_with_the_hole_eV": {"r²SCAN": -0.39, "LAK": -0.5, "HSE06": -0.45}}], "other_atoms_within_4_Å": {"columns": "the atom (and its neighbours), its distance from the defect in Å, its initial-state shift in r²SCAN, and the change in that from the perfect film, in eV", "rows": ["Zn 44 (4 O and 1 H, was 4 O) 1.93 0.39 -0.34", "O 136 (InGaZn2) 2.58 -0.52 -0.31", "O 124 (InGaZn) 2.65 -0.01 -0.09", "O 116 (GaZn3) 2.77 0.08 -0.40", "O 115 (InZn3) 2.86 0.01 -0.17", "O 119 (In2Ga) 3.02 0.08 -0.44", "O 95 (In2Zn) 3.15 -0.46 -0.16", "O 93 (In4) 3.30 -0.16 -0.12", "Zn 67 (4 O) 3.54 -0.10 0.01", "O 113 (Ga2Zn2) 3.55 -0.10 -0.26", "Zn 65 (4 O) 3.62 -0.49 -0.04", "Ga 36 (4 O) 3.62 0.08 -0.01", "O 123 (In2Ga) 3.63 0.35 -0.06", "O 83 (InZn2) 3.78 -0.48 -0.03", "In 12 (4 O) 3.83 0.01 -0.13", "Ga 39 (5 O) 3.84 -0.01 -0.15", "O 86 (In2GaZn) 3.84 0.23 -0.19", "Zn 58 (5 O) 3.86 -0.15 -0.07", "O 142 (InGaZn2) 3.87 0.70 -0.20", "In 15 (5 O, was 6 O) 3.90 0.45 0.15", "Zn 62 (5 O) 4.00 -0.20 -0.06"]}, "initial-state_shifts_in_r²SCAN_of_the_cell's_90_O": {"mean_change_from_the_perfect_film_of_the_13_within_4_Å_eV": -0.23, "greatest_eV": {"here": 0.7, "at_the_same_sites_in_the_perfect_film": 0.9}, "number_over_+0.8_eV": {"here": 0, "at_the_same_sites_in_the_perfect_film": 1}}, "rough_addition_to_the_shifts_beside_the_defect_if_it_were_alone,_with_no_background_or_free_carriers,_as_a_point_charge_in_the_film's_calculated_static_permittivity_eV": -0.2, "mean_seconds_for_one_hole_on_16_vCPUs,_with_the_last_two_starting_from_r²SCAN's_orbitals": {"the start in PBEsol": 269, "r²SCAN": 476, "LAK": 534, "HSE06": 2745}, "run_times": ["r²SCAN ground state, with core levels and field gradients, in VASP, 2 runs (161 atoms): 686 to 999 s each on 16 vCPUs (AMD EPYC).", "single points with a core hole in r²SCAN, then LAK, then HSE06, in VASP, 4 runs (161 atoms): 3,669 to 4,350 s each on 16 vCPUs (AMD EPYC, Intel Xeon).", "LAK ground state, with core levels and field gradients, in VASP (161 atoms): 643 s on 16 vCPUs (AMD EPYC).", "HSE06 ground state, with core levels and field gradients, in VASP (161 atoms): 2,830 s on 16 vCPUs (Intel Xeon)."]}